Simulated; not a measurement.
{"formula": "K2MgV2O7", "space_group": "P4_2/mnm", "property": "orbital make-up of the electronic states", "method": {"name": "r²SCAN, with Löwdin's projections of the states", "program": "our DFT code", "known_error": "In our tests on 61 crystals, our DFT code and VASP agreed within 0.05 eV on a centre and 1 point on a share nine times in ten, but another choice of orbitals often changes a share by 10 to 60% of itself, and typically moves a centre by 0.1 eV, or by 0.3 for an early metal's d and 0.7 for a metal's p."}, "notes": ["Our DFT code projects the states on free atoms' orbitals, made orthogonal by Löwdin's method, and our own script averages over energy, so counts and shares are approximate.", "A shell's centre is the mean energy of the middle 80% of its filled states, over all its element's atoms, and its marks are the means around their 10% and 90% points. Its count includes its share of the bonds, so a formally empty shell has one too.", "What a shell has below the lowest energy that is counted, as in the 2s bands of N, O and F, is left out, so its count can be short.", "Energies are from the valence-band top, and states are counted down to −12 eV, or −17 for K 3p. A shell may have gaps between its marks, so its centre is a mean and needn't be a level. Weight in a distant band can pull a mark far out, and the centre too.", "The shares of the highest filled and the lowest empty state are means over any states that are degenerate with them. Those within 0.3 eV can differ, since a flatter band nearby can outweigh that state.", "The rest of the states lies in shells that aren't named, such as most elements' outer s, or in no orbital, as between the atoms. Most metals' empty p shells aren't projected on, so their neighbours' counts and shares take in part of that weight.", "The remaining notes are on the crystal's structure and ground state.", "In a chromate or an alkali metal's vanadate, the gap in r²SCAN can be too wide, as four were by 15 to 23% in our tests."], "structure": {"cell": {"a": 8.368, "c": 11.354}, "sites": [["K", "4f", 0.1459, 0.1459, 0], ["K", "4g", 0.3189, 0.6811, 0], ["Mg", "4d", 0, 0.5, 0.25], ["V", "8j", 0.3579, 0.3579, 0.2114], ["O", "4e", 0, 0, 0.3457], ["O", "8j", 0.359, 0.359, 0.3565], ["O", "16k", 0.0891, 0.676, 0.3433]], "relaxed_in": "r²SCAN", "starting_structure": "a measured one from the Crystallography Open Database"}, "values": {"filled_shells": {"K 3p": {"electrons_per_atom": 6.0, "centre_eV": -10.73, "lower_mark_eV": -10.9, "upper_mark_eV": -10.6}, "V 3d": {"electrons_per_atom": 3.0, "centre_eV": -2.63, "lower_mark_eV": -3.6, "upper_mark_eV": -1.6}, "O 2p": {"electrons_per_atom": 4.9, "centre_eV": -1.57, "lower_mark_eV": -3.2, "upper_mark_eV": -0.3}}, "shares_within_0.3_eV_of_the_valence_band_top_percent": {"O 2p": 98, "V 3d": 1, "the rest": 1}, "shares_within_0.3_eV_of_the_conduction_band_bottom_percent": {"V 3d": 70, "O 2p": 26, "the rest": 4}, "shares_of_the_highest_filled_state_percent": {"O 2p": 98, "V 3d": 1, "the rest": 1}, "shares_of_the_lowest_empty_state_percent": {"V 3d": 71, "O 2p": 25, "the rest": 4}}, "ground_state": {"method": "r²SCAN", "program": "our DFT code", "energy_above_hull_meV_per_atom": 0, "magnetic_order": "none"}, "notes_on_the_results": {"notes": ["The highest energy at which K 3p holds most of the states is −10.55 eV, and the next band begins 6.70 eV above that."]}, "run_times": {"this_property": ["Our DFT code, r²SCAN single point with density of states (48 atoms, 3×3×3 k-mesh, 245-point k-mesh for the density of states): 68 s on 16 vCPUs (AMD EPYC)."]}}